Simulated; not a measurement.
{"formula": "Na4CeY3S8", "space_group": "R-3m", "property": "relaxed structure and formation energy", "method": {"name": "r²SCAN", "program": "dft", "known_error": "On compounds other than oxides and halides in our tests, it missed measured formation enthalpies by 0.06 eV per atom and volumes by 1.6% on average. Its competing phases and elements may have used any of our builds. Put on one zero, their energies agreed within 0.13 meV per atom in nine of ten, but about one magnetic run in fifty ended in another state."}, "notes": ["A learned potential took the relaxation's first steps, and DFT finished it. No distortion of lower symmetry was looked for, except any that an order of spins or orbitals brings, so the crystal may be unstable against one.", "The hull is built from a list of measured and predicted phases of these elements, in the same method. Most of those were relaxed by a learned potential and then loosely by DFT, which in a few left the potential's cell as it was.", "In our tests the cohesive energies of 22 transition metals missed by 0.4 eV per atom on average, and a compound carries its elements' errors in proportion.", "A label such as Na1 counts that element's sites, in the structure's order.", "The formation energy is relative to bcc Na, fcc Ce, hcp Y (ferromagnetic in r²SCAN, unlike the real metal; the moments lower that metal by about 40 meV per Y atom) and orthorhombic S₈.", "Our list of phases has no other structure of this formula, so none was compared.", "r²SCAN leaves the 4f electron of trivalent Ce at the Fermi level, which can make an insulator a metal. A partly filled 4f shell has several states in r²SCAN, and a calculation can end in one that is up to 0.1 eV per atom above the lowest.", "Beside the open 4f shell of trivalent Ce, Eu or Yb, the gap in r²SCAN usually opens at the 4f levels, and was 4 to 8 times too narrow in our tests on five oxides.", "r²SCAN can choose the wrong magnetic order, or give one to a crystal that really has none.", "The moment on Ce is the spin alone, without the orbital moment, which opposes the spin and is usually larger."], "caution": "Some of these results are doubtful; see the notes after them.", "structure": {"cell": {"a": 8.051, "c": 19.861}, "sites": [["Na", "3a", 0, 0, 0], ["Na", "9e", 0.5, 0, 0], ["Ce", "3b", 0, 0, 0.5], ["Y", "9d", 0.5, 0, 0.5], ["S", "6c", 0, 0, 0.2425], ["S", "18h", 0.1624, 0.8376, 0.0898]], "relaxed_in": "r²SCAN", "before_relaxation": {"source": "a calculated one from the Alexandria database", "space_group": "R-3m", "cell": {"a": 8.056, "c": 20.025}, "sites": [["Na", "3a", 0, 0, 0], ["Na", "9e", 0.5, 0, 0], ["Ce", "3b", 0, 0, 0.5], ["Y", "9d", 0.5, 0, 0.5], ["S", "6c", 0, 0, 0.2423], ["S", "18h", 0.1633, 0.8367, 0.0903]]}}, "values": {"formation_energy_eV_per_atom": -2.127, "energy_above_hull_meV_per_atom": 6, "cohesive_energy_eV_per_atom": 4.89, "band_gap_eV": 0.7, "density_g_per_cm3": 3.38, "volume_Å3_per_atom": 23.22, "magnetic_order": "ferromagnetic", "kind_of_order_is_decided_in_this_method": false, "net_moment_μB_per_formula_unit": 1.0, "dimensions_of_bonding": 3, "is_polar": false, "nearest_neighbours_Å": {"Y–S": 2.76, "Ce–S": 2.83, "Na–S": 2.88}, "neighbours": {"Na1": "6 S at 2.88 Å [NaS₆ octahedron, angles 86 to 94°]", "Na2": "6 S (2 at 2.94 and 4 at 2.95 Å) [NaS₆ octahedron, angles 86 to 94°]", "Ce": "6 S at 2.83 Å [CeS₆ octahedron, angles 86 to 94°]", "Y": "6 S (4 at 2.76 and 2 at 2.77 Å) [YS₆ octahedron, angles 86 to 94°]", "S1": "3 Y at 2.77 Å and 3 Na at 2.94 Å", "S2": "2 Y at 2.76 Å, 1 Ce at 2.83 Å and 3 Na (1 at 2.88 and 2 at 2.95 Å)"}, "lowest_mixture_of_other_formulas": [{"formula": "NaYS2", "space_group": "R-3m", "share_of_atoms": 0.75, "formation_energy_eV_per_atom": -2.146, "structure_is_from": "the Materials Project"}, {"formula": "NaCeS2", "space_group": "R-3m", "share_of_atoms": 0.25, "formation_energy_eV_per_atom": -2.094, "structure_is_from": "the Materials Project"}], "energy_above_that_mixture_meV_per_atom": 6}, "notes_on_the_results": {"notes": ["Through its 6 S, Na1 shares edges with 6 Na and 6 Y, and corners with 6 Ce. Through its 6 S, Na2 shares edges with 6 Na, 2 Ce and 4 Y, and corners with 6 Y. Through its 6 S, Ce shares edges with 6 Na and 6 Y, and corners with 6 Na. Through its 6 S, Y shares edges with 6 Na, 2 Ce and 4 Y, and corners with 6 Na.", "The magnetic order is undecided, since the lowest states are too close to rank with confidence. The spins lie 8.1 Å or more apart and hardly couple, so they would be paramagnetic at all but the lowest temperatures.", "Whether the band gap is direct is left open, since the calculated cell is nearly 4 copies of a smaller one, whose bands it folds together."]}, "run_times": {"relaxation_and_ground_state": ["The learned potential PET-MAD, first guess at the structure, which DFT may not use (16 atoms): 17 s on 4 vCPUs (Intel Xeon).", "r²SCAN single point, 2 runs (16 atoms, spin-polarised): 47 s (3×3×3 k-mesh) and 58 s (4×4×4 k-mesh, light settings) on 4 vCPUs (Intel Xeon).", "r²SCAN single point, 3 runs (spin-polarised): from 14 s (16 atoms, 128 k-points) to 25 s (16 atoms, 5×5×5 k-mesh) on 16 vCPUs (Intel Xeon), summing to 57 s.", "r²SCAN relaxation (16 atoms, 4×4×4 k-mesh, spin-polarised, 6 steps): 70 s on 16 vCPUs (Intel Xeon).", "r²SCAN single point (16 atoms, 4×4×4 k-mesh, light settings): 15 s on 4 vCPUs (Intel Xeon).", "r²SCAN single point, 3 runs (32 atoms, spin-polarised): from 25 s (32 k-points, light settings) to 68 s (64 k-points) on 16 vCPUs (Intel Xeon), summing to 2.0 min.", "r²SCAN single point with band energies, 2 runs (16 atoms, 128 k-points, spin-polarised): 35 s (bands at 60 k-points) and 40 s (bands at 28 k-points) on 16 vCPUs (Intel Xeon).", "Together these used 95 vCPU-minutes."]}}